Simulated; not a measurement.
{"formula": "La3LuSe6", "space_group": "Pnnm", "property": "relaxed structure and ground state", "method": {"name": "BLYP", "program": "dft", "in_general": "The crystal is relaxed with density functional theory in a plane-wave PAW code, using BLYP, a GGA functional, with spin. DFT starts from a learned potential's guess (PET-MAD or PET-OMat) where that lies near the starting structure, and from the starting structure too where the guess goes far. A few collinear magnetic orders are tried wherever a moment survives, and the relaxation keeps the starting symmetry unless such an order lowers it. All this is at 0 K, for perfectly ordered crystals, without zero-point energy, spin–orbit coupling, a Hubbard U or long-range dispersion forces."}, "structure": {"cell": {"a": 15.101, "b": 18.168, "c": 4.266}, "sites": [["La", "4g", 0.2488, 0.1036, 0], ["La", "4g", 0.3153, 0.8516, 0], ["La", "4g", 0.456, 0.2794, 0], ["Lu", "2a", 0, 0, 0], ["Lu", "2c", 0, 0.5, 0], ["Se", "4g", 0.1079, 0.2491, 0], ["Se", "4g", 0.1189, 0.8856, 0], ["Se", "4g", 0.1854, 0.7094, 0], ["Se", "4g", 0.1867, 0.4784, 0], ["Se", "4g", 0.4082, 0.5771, 0], ["Se", "4g", 0.4809, 0.1037, 0]], "relaxed_in": "BLYP", "starting_structure": "a measured one from the Crystallography Open Database", "before_relaxation": {"space_group": "Pnnm", "cell": {"a": 14.62, "b": 17.574, "c": 4.154}, "sites": [["La", "4g", 0.2483, 0.0998, 0], ["La", "4g", 0.3191, 0.8488, 0], ["La", "4g", 0.4509, 0.2814, 0], ["Lu", "2a", 0, 0, 0], ["Lu", "2c", 0, 0.5, 0], ["Se", "4g", 0.105, 0.2457, 0], ["Se", "4g", 0.1255, 0.8902, 0], ["Se", "4g", 0.1866, 0.7102, 0], ["Se", "4g", 0.1875, 0.4764, 0], ["Se", "4g", 0.4091, 0.5785, 0], ["Se", "4g", 0.4767, 0.1051, 0]]}}, "values": {"volume_Å3_per_atom": 29.26, "density_g_per_cm3": 6.05, "formation_energy_eV_per_atom": -2.035, "band_gap_eV": 0.77, "least_direct_gap_eV": 0.77, "magnetic_order": "none"}, "measured": ["Measured at 193 K: a = 14.620 Å, b = 17.574 Å and c = 4.154 Å (Jin et al., Inorganic Chemistry, 2007; COD 4338937). The relaxed volume is 9.7% larger. In the measured cell, the relaxed fractional coordinates put every atom within 0.13 Å of its measured place."], "notes_on_the_results": {"notes": ["Relaxed La₃LuSe₆: space group Pnnm, 40 atoms in the primitive cell, 29.26 Å³ per atom, 6.05 g/cm³", "Neighbours: La1 has 8 Se at 3.04 to 3.51 Å. La2 has 7 Se at 3.03 to 3.24 Å. La3 has 8 Se at 3.09 to 3.32 Å. Lu1 and Lu2 have 6 Se at 2.75 to 2.90 Å [LuSe₆ octahedron, angles 84 to 96°]. Se1 and Se3 have 5 La at 3.04 to 3.39 Å. Se2 has 1 Lu at 2.75 Å and 3 La (1 at 3.03 and 2 at 3.09 Å). Se4 has 1 Lu at 2.85 Å and 4 La (2 at 3.14 and 2 at 3.27 Å). Se5 and Se6 have 2 Lu at 2.86 to 2.90 Å and 3 La at 3.18 to 3.51 Å.", "Formation energy: −2.035 eV per atom, from double hcp La (space group P6_3/mmc), hcp Lu (space group P6_3/mmc) and trigonal Se (space group P3_121).", "Magnetism: no moments survive from a start with parallel spins.", "Band gap (BLYP): 0.77 eV, direct, at Γ."]}, "run_times": {"this_calculation": ["The learned potential PET-MAD, first guess at the structure, which DFT may not use (40 atoms): 10 s on 4 vCPUs (AMD EPYC).", "BLYP single point (40 atoms, 8 k-points, spin-polarised): 57 s on 4 vCPUs (AMD EPYC).", "BLYP single point, 2 runs (40 atoms): 22 s (40 k-points) and 28 s (48 k-points) on 16 vCPUs (AMD EPYC).", "BLYP relaxation (40 atoms, 16 k-points, 6 steps): 33 s on 16 vCPUs (AMD EPYC).", "BLYP single point with band energies, 2 runs (40 atoms, 24 k-points): 17 s (bands at 4 k-points) and 54 s (bands at 51 k-points) on 16 vCPUs (AMD EPYC).", "Together these used 46 vCPU-minutes."]}}